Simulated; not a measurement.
{"formula": "Cu2ScSb2O4Se2", "space_group": "I4/mmm", "property": "optical response and colour of a metal", "method": {"name": "r²SCAN+rVV10", "program": "dft", "known_error": "In our tests on 21 metals, its reflectance near 633 nm missed the measured one by 4 percentage points in the median, but by 19 to 28 in copper, TiN and AuAl₂, and in an earlier test by 38 in VN."}, "notes": ["The spectrum is that of independent particles, without local fields or spin–orbit coupling. The free electrons' damping isn't calculated, but taken as 0.1 eV. The transitions between bands are smeared by 0.1 eV, and their lifetimes, which would smooth peaks and dips, are left out.", "A reflectance is a flat surface's at normal incidence, and the colour is that of its mirror reflection in daylight. They and ε are means over polarisations. The film is free-standing and has that mean ε, and the sunlight is AM1.5G. The sphere is far smaller than the wavelength, and a value for a range is a mean over photon energy. The dip is the lowest clear local minimum from 390 to 750 nm, and its place is only rough.", "The lowest plasmon is taken as the first energy at which ε₁ rises through zero with an ε₂ under 2, or under 5 if that zero is sharp. The strongest peak of energy loss can lie far higher."], "values": {"unscreened_plasma_energy_of_free_electrons_eV": 2.05, "least_unscreened_plasma_energy_over_polarisations_eV": 0.58, "polarisation_of_plasmon_and_onset": "across c", "lowest_plasmon_eV": 1.24, "interband_onset_eV": null, "width_of_clear_window_above_plasmon_eV": 0.72, "reflectance_percent": {"450 nm": 30, "550 nm": 31, "633 nm": 29, "650 nm": 28}, "permittivity_at_633_nm": {"ε1": 11, "ε2": 3.5}, "dip_in_reflectance": {"wavelength_nm": 500, "reflectance_percent": 27}, "interband_ε2": {"0.5 eV": 28, "0.75 eV": 8.0, "1 eV": 2.8, "1.25 eV": 0.66, "1.5 eV": 0.78, "2 eV": 4.0, "3 eV": 6.6, "5 eV": 7.0}, "colour_CIELAB": {"L*": 62, "a*": 1, "b*": 1, "C*": 2}, "sunlight_absorbed_by_an_opaque_piece_percent": 67, "daylight_through_a_10_nm_film_percent": 53, "width_of_hyperbolic_range_eV": 0.55, "absorption_of_a_small_sphere_in_water_um2_per_um3": {"400 to 700 nm": 7.9, "700 to 1350 nm": 9.4}, "mean_interband_ε2_from_800_to_2500_nm": 6.6}, "structure": {"cell": {"a": 3.689, "c": 24.229}, "sites": [["Cu", "4d", 0, 0.5, 0.25], ["Sc", "2a", 0, 0, 0], ["Sb", "4e", 0, 0, 0.4026], ["O", "8g", 0, 0.5, 0.053], ["Se", "4e", 0, 0, 0.1849]], "relaxed_in": "r²SCAN+rVV10", "starting_structure": "a calculated one from the Alexandria database"}, "ground_state": {"method": "r²SCAN+rVV10", "program": "dft", "energy_above_hull_meV_per_atom": 14, "magnetic_order": "none"}, "notes_on_the_results": {"notes": ["The free electrons' plasma energy is 2.05 eV (2.5 across c and 0.6 along c). The plasmon is given for light polarised across c, where the crystal conducts best. With the transitions between bands, the lowest plasmon lies at 1.24 eV, where that polarisation's ε₁ rises through zero and ε₂, with the free electrons' part, is 0.58. By axis, the lowest plasmons are: 1.24 eV across c and none under 8 eV (a zero at 0.11 eV is too damped) along c.", "Up to 8 eV, the mean ε₂ of the transitions between bands has local peaks of 29 at 0.5 eV, 8.1 at 3.8 eV and 8.7 at 6.5 eV. For light polarised across c, the ε₂ of the transitions between bands is already over 1 at 0.3 eV, the lowest energy that is looked at, so no onset is given. But it falls under 1 higher up. Counting only energies below 5 eV, it stays there longest from 1.09 eV, and that stretch ends at 1.97 eV. It stays under 1 from the plasmon up to 1.97 eV, which is a clear window of 0.72 eV.", "At 633 nm, by axis, ε is 9.0 + 1.0i across c and 14 + 8.4i along c. Depending on the polarisation, it reflects 25% across c and 38% along c, a contrast of 13 points.", "Between 0.5 and 5 eV, a small sphere of it in water absorbs with its most prominent peak at 1.10 eV, where its cross-section for each volume is 55 μm² per μm³ and ε is −3.2 + 1.4i for the polarisation that absorbs most. The sphere's plasmon needs ε₁ near −3.5 and a small ε₂.", "From 0.65 eV to 1.20 eV the crystal is hyperbolic: ε₁ is negative for one polarisation and positive for another, and in both larger in size than ε₂. The loss matters least at 1.08 eV, where ε is −3.7 + 1.5i across c and 7.5 + 2.9i along c. Its lower end is set by the negative ε₁, and just beyond it ε is −28 + 30i across c. Its upper end is set by the negative ε₁, and just beyond it ε is −0.69 + 0.71i across c.", "The remaining notes are on the crystal's structure and ground state.", "The ground state's Fermi level lies about 0.4 eV below a gap of about 0.3 eV, with 1 hole between them for every 11 atoms."]}, "run_times": {"this_property": ["r²SCAN+rVV10 single point with independent-particle optics (11 atoms, 400 k-points, 100-point k-mesh for the optics, 124 bands, k·p interpolation between the k-points): 52 s on 4 vCPUs (AMD EPYC)."]}}